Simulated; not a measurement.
{"formula": "Rb2CaV3F12", "space_group": "R-3m", "property": "relaxed structure and formation energy", "method": {"name": "r²SCAN+U (U = 1 eV on V)", "program": "dft", "known_error": "On oxides and halides with a U in our tests, it missed measured formation enthalpies by 0.03 eV per atom and volumes by 1% on average. Its competing phases and elements may have used any of our builds. Put on one zero, their energies agreed within 0.13 meV per atom in nine of ten, but about one magnetic run in fifty ended in another state."}, "notes": ["A learned potential took the relaxation's first steps, and DFT finished it. No distortion of lower symmetry was looked for, except any that an order of spins or orbitals brings, so the crystal may be unstable against one.", "The hull is built from a list of measured and predicted phases of these elements, in the same method. Most of those were relaxed by a learned potential and then loosely by DFT, which in a few left the potential's cell as it was.", "The energies of the metals with a U, and of O₂, F₂ and Cl₂, each have a shift that is fitted to measured formation enthalpies.", "In our tests on fluorides of Cr and Co, the method favoured the metal's higher valence by about 0.2 eV per metal atom, which bears on the energy above the hull.", "The states at the Fermi level are averaged over about 0.1 eV.", "A label such as F1 counts that element's sites, in the structure's order.", "The formation energy is relative to bcc Rb, fcc Ca, V's fitted energy and F₂'s fitted energy.", "Our list of phases has no other structure of this formula, so none was compared.", "r²SCAN+U can choose the wrong magnetic order, or give one to a crystal that really has none."], "caution": "Some of these results are doubtful; see the notes after them.", "values": {"formation_energy_eV_per_atom": -3.336, "energy_above_hull_meV_per_atom": 26, "band_gap_eV": 0.0, "states_at_fermi_level_per_eV_per_atom": 0.19, "unenhanced_sommerfeld_coefficient_mJ_per_K2_per_mol_of_atoms": 0.46, "density_g_per_cm3": 3.37, "volume_Å3_per_atom": 16.21, "magnetic_order": "ferromagnetic", "kind_of_order_is_decided_in_this_method": false, "net_moment_μB_per_formula_unit": 7.0, "dimensions_of_bonding": 3, "is_polar": false, "nearest_neighbours_Å": {"V–F": 1.96, "Ca–F": 2.27, "Rb–F": 2.97}, "neighbours": {"Rb": "9 F (3 at 2.97, 3 at 3.36 and 3 at 3.48 Å) [6 more F at 3.76 Å]", "Ca": "6 F at 2.27 Å [CaF₆ octahedron, angles 80 to 100°]", "V": "6 F (2 at 1.96 and 4 at 1.97 Å) [VF₆ octahedron, angles 84 to 96°]", "F1": "2 V at 1.97 Å (143° apart) and 2 Rb at 3.36 and 3.48 Å", "F2": "1 V at 1.96 Å, 1 Ca at 2.27 Å and 1 Rb at 2.97 Å"}, "shortest_distances_of_other_pairs_Å": {"Ca–V": 3.7, "V–V": 3.75}, "lowest_mixture_of_other_formulas": [{"formula": "RbV2F6", "space_group": "Pnma", "share_of_atoms": 0.5, "formation_energy_eV_per_atom": -3.162, "structure_is_by_analogy": true}, {"formula": "RbVF4", "space_group": "Pbcm", "share_of_atoms": 0.333, "formation_energy_eV_per_atom": -3.214, "structure_is_by_analogy": true}, {"formula": "CaF2", "space_group": "Fm-3m", "share_of_atoms": 0.167, "formation_energy_eV_per_atom": -4.259, "structure_is_from": "the Materials Project"}], "energy_above_that_mixture_meV_per_atom": 26}, "structure": {"cell": {"a": 7.49, "c": 18.012}, "sites": [["Rb", "6c", 0, 0, 0.3788], ["Ca", "3a", 0, 0, 0], ["V", "9d", 0.5, 0, 0.5], ["F", "18h", 0.1308, 0.8692, 0.1719], ["F", "18h", 0.1548, 0.8452, 0.9417]], "relaxed_in": "r²SCAN+U (U = 1 eV on V)", "before_relaxation": {"source": "a calculated one from the Alexandria database", "space_group": "R-3m", "cell": {"a": 7.639, "c": 18.43}, "sites": [["Rb", "6c", 0, 0, 0.3744], ["Ca", "3a", 0, 0, 0], ["V", "9d", 0.5, 0, 0.5], ["F", "18h", 0.1302, 0.8698, 0.1741], ["F", "18h", 0.1521, 0.8479, 0.9412]]}}, "notes_on_the_results": {"notes": ["Through its 6 F, Ca shares corners with 6 V. Through its 6 F, V shares corners with 2 Ca and 4 V (V–F–V 143°). That count leaves out Rb.", "The magnetic order is undecided, since the lowest states are too close to rank with confidence.", "Occupations of the d shells' natural orbitals, out of 1 for each spin, with U = 1 eV on V: V, majority 0.99 × 2, 0.43, 0.18, 0.16 and minority 0.15, 0.14, 0.07, 0.06, 0.05.", "The electrons with a U may settle in several states, and this is the lowest that a search found in this cell.", "Any gap is under 0.05 eV. Its Fermi level lies about 0.3 eV above a gap of about 0.5 eV, with 1 electron between them for every 18 atoms, and about 0.3 eV below a gap of about 2.1 eV, with 2 holes between them for every 18 atoms.", "The crystal comes out as a metal with its U, which suits insulators: a U favours moments, and an order of charges or orbitals that would open a gap can be missed."]}, "run_times": {"relaxation_and_ground_state": ["The learned potential PET-OMat, first guess at the structure, which DFT may not use (18 atoms): 6 s on 4 vCPUs (AMD EPYC).", "r²SCAN+U single point, 6 runs (18 atoms): from 8 s (16 k-points, spin-polarised, light settings) to 15 s (4×4×4 k-mesh, light settings) on 4 vCPUs (Intel Xeon), summing to 69 s.", "r²SCAN+U single point, 12 runs (spin-polarised): from 8 s (18 atoms, 4×4×4 k-mesh, light settings) to 2.1 min (72 atoms, 100 k-points) on 16 vCPUs, summing to 6.3 min.", "r²SCAN+U search for the lowest filling of the orbitals, 2 runs (18 atoms, 2×2×2 k-mesh, spin-polarised, light settings): 13 to 88 s each on 4 vCPUs (Intel Xeon).", "r²SCAN+U relaxation, 3 runs (spin-polarised): from 25 s (18 atoms, 5×5×5 k-mesh, 7 steps) to 4.1 min (72 atoms, 36 k-points, 12 steps) on 16 vCPUs (Intel Xeon), summing to 5.5 min.", "r²SCAN+U single point with band energies, 2 runs (18 atoms, 400 k-points, spin-polarised): 17 s (bands at 29 k-points) and 41 s (bands at 102 k-points) on 16 vCPUs (Intel Xeon).", "Together these used 3.6 vCPU-hours."]}}